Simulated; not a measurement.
{"formula": "Na2CeBiS4", "space_group": "P2/m", "property": "effective masses", "method": {"name": "r²SCAN without spin–orbit coupling or phonons, as the bare bands' conductivity masses, averaged over each edge's carriers at 300 K", "program": "The DFT code and BoltzTraP2 26.3.1", "known_error": "We have no test on magnets or on bands as narrow as its holes', whose masses depend strongly on the functional, and whose real carriers often hop as small polarons."}, "notes": ["A carrier's mass is the harmonic mean over directions.", "The distance to the next band is the least at one k-point, among the states within 0.1 eV of the edge.", "A density-of-states mass is that of one band with both spins which would hold as many carriers.", "The moments are held in their order, which a real crystal may have lost at 300 K. Another order, even of nearly the same energy, can halve or double a heavy mass.", "Values are capped at 50 mₑ. A heavier mass is only rough, and the interpolation's noise can make it far too light.", "Coordinates of k are in the reciprocal axes of the conventional cell.", "The remaining notes are on the crystal's structure and ground state.", "r²SCAN leaves the 4f electron of trivalent Ce at the Fermi level, which can make an insulator a metal. A partly filled 4f shell has several states in r²SCAN, and a calculation can end in one that is up to 0.1 eV per atom above the lowest.", "The ground state's two gaps alone don't show whether spin–orbit coupling has inverted the bands.", "Beside the open 4f shell of trivalent Ce, Eu or Yb, the gap in r²SCAN usually opens at the 4f levels, and was 4 to 8 times too narrow in our tests on five oxides.", "With spin–orbit coupling a gap in r²SCAN is usually too narrow, unless the bands are inverted, so it needn't be nearer the real one than the gap without.", "r²SCAN can choose the wrong magnetic order, or give one to a crystal that really has none."], "caution": "Some of these results are doubtful; see the notes after them.", "structure": {"cell": {"a": 7.115, "b": 4.111, "c": 7.081, "beta": 109.54}, "sites": [["Na", "1a", 0, 0, 0], ["Na", "1e", 0.5, 0.5, 0], ["Ce", "1f", 0, 0.5, 0.5], ["Bi", "1g", 0.5, 0, 0.5], ["S", "2m", 0.2477, 0, 0.7363], ["S", "2n", 0.2561, 0.5, 0.2624]], "relaxed_in": "r²SCAN", "starting_structure": "a calculated one from the Alexandria database"}, "values": {"electron_mass_mₑ": 0.49, "electron_masses_by_direction_mₑ": {"along b": 0.24, "at 2° from a": 0.64, "at 2° from the normal to the ab plane": 2.7}, "electron_density_of_states_mass_mₑ": 0.65, "effective_density_of_conduction_states_at_300_K_per_cm3": 1.3e+19, "conduction_bottom_at": "zone-boundary point k = (0, 0, 0.5)", "distance_to_the_next_conduction_band_of_its_spin_eV": 0.41, "distance_to_the_conduction_bottom_of_the_other_spin_eV": 0.02, "hole_mass_mₑ": "over 50", "hole_masses_by_direction_mₑ": {"along b": 19, "along c": "over 50", "normal to the bc plane": "over 50"}, "hole_density_of_states_mass_mₑ": 16, "effective_density_of_valence_states_at_300_K_per_cm3": 1.5e+21, "valence_top_at": "zone-boundary point k = (0.5, 0.5, 0)", "distance_to_the_next_valence_band_of_its_spin_eV": 1.59, "distance_to_the_valence_top_of_the_other_spin_eV": 1.6}, "ground_state": {"method": "r²SCAN", "program": "dft", "energy_above_hull_meV_per_atom": 0, "magnetic_order": "ferromagnetic", "kind_of_order_is_decided_in_this_method": false}, "notes_on_the_results": {"notes": ["Spin–orbit coupling, which is left out, takes much of r²SCAN's gap, so the real masses may be far from these, and even several times lighter.", "Holes, whose edge lies at the zone-boundary point k = (0.5, 0.5, 0): 18.6 mₑ along b, 360 along c and over 1100 normal to the bc plane, with a harmonic mean of 52. Their density-of-states mass, that of one band with both spins which would hold as many carriers as all their valleys do, is 15.6 mₑ. At the edge's own wavevector, the next band of its spin lies 2.41 eV lower. Among the states within 0.1 eV of the edge, that vertical distance falls to about 1.59 eV. The other spin's edge lies about 1.60 eV lower.", "HSE06 puts the valence top at zone-boundary point k = (0.5, 0, −0.5), so the holes' masses may differ from these.", "The gap of these bands, 0.66 eV, is well under HSE06's, 2.19, so a light band's mass is probably too light.", "The conduction band may be cerium's 4f, which r²SCAN misplaces.", "The remaining notes are on the crystal's structure and ground state.", "The magnetic order is undecided, since the lowest states are too close to rank with confidence."]}, "run_times": {"this_property": ["r²SCAN single point with band energies, 7 runs (8 atoms, 240 k-points, spin-polarised): from 27 s (bands at 252 k-points) to 51 s (bands at 262 k-points) on 16 vCPUs, summing to 4.5 min.", "BoltzTraP2, band interpolation and Boltzmann transport (8 atoms, 5 bands, 595 irreducible k-points): 38 s on 4 vCPUs (AMD EPYC).", "Together these used 75 vCPU-minutes."]}}